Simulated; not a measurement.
{"property": "core-level binding energies and their shifts (XPS)", "surface": "Ir(111), with a quarter layer of O in fcc hollows (2×2)", "species": "AlMe2(OiPr) (isopropoxodimethylaluminium), after a reaction on the surface. It is split into C4H10AlO (bonded to the surface's Ir and O) and CH3 (bonded to the surface's O). Within the adsorbate 1 Al–C bond opened. Within the slab 2 Ir–O bonds opened.", "structure_from": "r²SCAN+rVV10 in our DFT code relaxed it, after a search with a learned potential. That search was for the whole adsorbate and met this product on the way, so other products may lie lower, and the barrier to it wasn't calculated. In that functional it lies at -3.53 eV from the clean slab and the free adsorbate.", "series": ["Core levels of the products of the adsorption of compounds of Al on Ir(111), with a quarter layer of O in fcc hollows (2×2), changing the ligands", "Core levels of the products of the adsorption of AlMe2(OiPr) on metals with adsorbed O, changing the metal, with its usual cover of O"], "slab": "The slab was cut from the bulk crystal, with 4 atomic layers. The lowest 2 are held at the bulk's places. Here its cell has 64 Ir, 5 O, Al, 5 C and 13 H in all, on 1.02 nm², which makes 0.98 of the added species per nm².", "definition": "A binding energy is the energy that takes one electron out of that atom's core shell, with the other electrons relaxed and the nuclei held, as in the main line of an X-ray photoelectron spectrum (XPS). It counts from the Fermi level. For a shift from a gas, the clean face's work function is added. A shift is this line less the other, so that a positive one is a higher binding energy. Its initial-state part is the change in the depth of the shell's Kohn–Sham level without a hole, and its final-state part is the rest, which is negative where the hole is better screened. Satellites, multiplets and vibrations are left out.", "method": "Plane-wave PAW DFT in VASP 6.6.1, in r²SCAN, RPBE and PBEsol, all on that one structure, with a cutoff of 450 eV, real-space projectors, Gaussian smearing of 0.15 eV, a shifted 3×3 mesh, and the Coulomb kernel cut off across the vacuum. The PAW files are Ir, O, Al_GW, C and H. Each energy is the difference of two self-consistent total energies, with and without the hole (ΔSCF). The hole is spherical and has no spin, and the rest of the core is frozen. The runs have no spin. The electron goes to the Fermi level. Our own classical correction, for a charge and its mirror image with the calculated dipole, takes out the repulsion of the hole's periodic images. Charges are Bader's, from critic2, and count the hole's own. They're only a rough guide to a shift, since a hole makes its atom's basin swell, and the border between two atoms of one element moves easily. So a species' gain of Bader electrons overstates what the hole draws from the slab, most of all where its atom is bonded to the surface. A bond here is a distance within about 0.4 Å of the sum of two covalent radii. For H that is 0.3 Å, so a line's fragment may be named without an H that bridges to the surface.", "scale": "The calculation gives only differences, so each functional is made to match one measured line of each element, which no shift depends on: Al 2p3/2 at 72.7 eV from the Fermi level in aluminium (as given by Preobrajenski et al., 2021); O 1s at 539.9 eV in H2O gas (as given by Ozaki et al., 2016); C 1s at 290.84 eV in CH4 gas (as given by Wang and Chong, 2025); Ir 4f7/2 at 60.8 eV from the Fermi level in iridium (as given by the X-Ray Data Booklet).", "known_errors": "Our lab check was on faces of metals, clean and with atoms or small molecules. r²SCAN missed 19 measured shifts of the substrate's own top atoms by 0.07 eV on average, or 20% of their mean size (RPBE by 0.06 eV and PBEsol by 0.06 eV), and by 0.1 at most, and had the right sign in 15 of the 15 of 0.2 eV or more. It missed 34 binding energies by 0.20 eV on average, or 0.05% (RPBE by 0.26 eV and PBEsol by 0.27 eV), and by 0.7 at most. In a change of those from one species or surface to another it missed by 0.29 eV, or 23% of the changes' mean size. That met our own marks. It had no case like this one, with such a species on this sort of substrate, so these values' errors may be larger. The scale of Al is set in a metallic crystal, and carries over to other materials less well. On such scales r²SCAN's binding energies of gases were off from measurements by -0.1 to +0.1 eV for Sn, -1.2 to -0.3 eV for Ti, -1.1 to -0.3 eV for Cr, +0.3 to +0.4 eV for Fe and +0.2 to +0.9 eV for Co (at most 0.3%), and no other element was tested. A distance between such a line and another element's has that error too, and shifts between like compounds should be surer. On the molecules by which we chose the PAW files, r²SCAN's shifts differed on average from those of all-electron PySCF, whose whole core relaxes, by 0.15 eV for Al (6%; 6 molecules; 0.09 eV in the final-state part alone), 0.03 eV for O (2%; 8 molecules; 0.05 eV in the final-state part alone) and 0.05 eV for C (1%; 10 molecules; 0.03 eV in the final-state part alone). No all-electron calculation has tested the frozen core of Ir. In tests on Al, Cu or Ru, a line moved by 0.02 eV on average and 0.07 at most with the holes twice as far apart, at the same coverage (6 holes, in PBEsol); by 0.01 eV on average and 0.02 at most with a finer k-mesh (6 holes, in PBEsol); by 0.04 eV on average and 0.14 at most with a cutoff of 600 eV and exact projectors (6 holes, in r²SCAN). At the top of a tall species the holes' distance moved one by 0.11 eV. No thicker slab of a metal was tested. No shift of a surface species from a free molecule was checked against measurements, and such a one also has the error of the face's vacuum level. The lines are for this coverage, and include the field of the species in the other cells. In three PBEsol tests outside metals, a quarter of the coverage moved a line by 0.14 to 0.37 eV, or 14 to 27% of the species' change to the vacuum level. A line also depends on its structure: bonds 0.02 Å shorter moved one molecule's Hf 4f by 0.22 eV.", "substrate": {"about": "Its own lines are of a hole in a supercell of 64 atoms of the bulk crystal, at the slab's calculated lattice. The scales' crystals have lattices of their own, so even a pure metal's line can differ a little from the one that sets its scale.", "binding_energy_eV": {"Ir 4f7/2": {"r²SCAN": 60.81, "RPBE": 60.81, "PBEsol": 60.81}}, "clean_face's_work_function_eV": {"r²SCAN": 5.71, "RPBE": 5.47, "PBEsol": 5.73}, "work_function_with_the_species_in_r²SCAN_eV": 4.58}, "lines": [{"line": "Al 2p3/2", "atom": "Al1", "which_is": "Al in C4H10AlO, bonded to O and C, and to O and Ir of the surface", "atoms_like_it_with_itself": 1, "bond_lengths_ang": {"O": [1.79], "C": [1.95], "surface O": [1.81], "surface Ir": [2.49]}, "height_over_the_clean_face's_outermost_heavy_atom_ang": 1.0, "binding_energy_eV": {"r²SCAN": 72.46, "RPBE": 72.54, "PBEsol": 72.45}, "shifts": [{"from": "free AlMe2(OiPr)'s Al bonded to O and 2 C", "eV": {"r²SCAN": -1.27, "RPBE": -1.34, "PBEsol": -1.19}, "initial-state_part_in_r²SCAN_eV": 1.35, "final-state_part_in_r²SCAN_eV": -2.62}], "in_r²SCAN": {"bader_charge_without_and_with_the_hole_e": [2.32, 2.19], "species'_gain_of_bader_electrons_with_the_hole": 0.96, "correction_for_the_hole's_images_already_included_eV": -0.03}}, {"line": "O 1s", "atom": "O2", "which_is": "O in C4H10AlO, bonded to C and Al, and to Ir of the surface", "atoms_like_it_with_itself": 1, "bond_lengths_ang": {"C": [1.44], "Al": [1.79], "surface Ir": [2.15]}, "height_over_the_clean_face's_outermost_heavy_atom_ang": 0.9, "binding_energy_eV": {"r²SCAN": 530.83, "RPBE": 530.87, "PBEsol": 531.02}, "shifts": [{"from": "free AlMe2(OiPr)'s O bonded to C and Al", "eV": {"r²SCAN": -0.26, "RPBE": -0.36, "PBEsol": -0.17}, "initial-state_part_in_r²SCAN_eV": 2.45, "final-state_part_in_r²SCAN_eV": -2.71}], "in_r²SCAN": {"bader_charge_without_and_with_the_hole_e": [-1.26, -0.78], "species'_gain_of_bader_electrons_with_the_hole": 0.45, "correction_for_the_hole's_images_already_included_eV": -0.03}}, {"line": "C 1s", "atom": "C3", "which_is": "C in CH3, bonded to 3 H, and to O of the surface", "atoms_like_it_with_itself": 1, "bond_lengths_ang": {"H": [1.09, 1.09, 1.09], "surface O": [1.42]}, "height_over_the_clean_face's_outermost_heavy_atom_ang": 1.7, "binding_energy_eV": {"r²SCAN": 285.57, "RPBE": 285.58, "PBEsol": 285.5}, "shifts": [{"from": "free AlMe2(OiPr)'s C bonded to 3 H and Al", "eV": {"r²SCAN": 1.7, "RPBE": 1.48, "PBEsol": 1.56}, "initial-state_part_in_r²SCAN_eV": 3.48, "final-state_part_in_r²SCAN_eV": -1.78}], "in_r²SCAN": {"bader_charge_without_and_with_the_hole_e": [0.47, -0.6], "species'_gain_of_bader_electrons_with_the_hole": 0.83, "correction_for_the_hole's_images_already_included_eV": -0.06}}, {"line": "C 1s", "atom": "C4", "which_is": "C in C4H10AlO, bonded to H, O and 2 C", "atoms_like_it_with_itself": 1, "bond_lengths_ang": {"H": [1.1], "O": [1.44], "C": [1.51, 1.52]}, "height_over_the_clean_face's_outermost_heavy_atom_ang": 2.1, "binding_energy_eV": {"r²SCAN": 285.92, "RPBE": 285.93, "PBEsol": 285.95}, "shifts": [{"from": "free AlMe2(OiPr)'s C bonded to H, O and 2 C", "eV": {"r²SCAN": -0.26, "RPBE": -0.39, "PBEsol": -0.26}, "initial-state_part_in_r²SCAN_eV": 1.73, "final-state_part_in_r²SCAN_eV": -1.99}], "in_r²SCAN": {"bader_charge_without_and_with_the_hole_e": [0.52, -0.57], "species'_gain_of_bader_electrons_with_the_hole": 0.43, "correction_for_the_hole's_images_already_included_eV": -0.09}}, {"line": "C 1s", "atom": "C5", "which_is": "C in C4H10AlO, bonded to 3 H and Al", "atoms_like_it_with_itself": 1, "bond_lengths_ang": {"H": [1.09, 1.09, 1.09], "Al": [1.95]}, "height_over_the_clean_face's_outermost_heavy_atom_ang": 2.6, "binding_energy_eV": {"r²SCAN": 282.98, "RPBE": 283.13, "PBEsol": 283.11}, "shifts": [{"from": "free AlMe2(OiPr)'s C bonded to 3 H and Al", "eV": {"r²SCAN": -0.89, "RPBE": -0.97, "PBEsol": -0.83}, "initial-state_part_in_r²SCAN_eV": 0.94, "final-state_part_in_r²SCAN_eV": -1.83}], "in_r²SCAN": {"bader_charge_without_and_with_the_hole_e": [-0.75, -1.35], "species'_gain_of_bader_electrons_with_the_hole": 0.39, "correction_for_the_hole's_images_already_included_eV": -0.18}}, {"line": "C 1s", "atom": "C6", "which_is": "C in C4H10AlO, bonded to 3 H and C", "atoms_like_it_with_itself": 1, "bond_lengths_ang": {"H": [1.09, 1.09, 1.09], "C": [1.52]}, "height_over_the_clean_face's_outermost_heavy_atom_ang": 2.4, "binding_energy_eV": {"r²SCAN": 284.16, "RPBE": 284.27, "PBEsol": 284.18}, "shifts": [{"from": "free AlMe2(OiPr)'s C bonded to 3 H and C", "eV": {"r²SCAN": -0.42, "RPBE": -0.52, "PBEsol": -0.41}, "initial-state_part_in_r²SCAN_eV": 1.29, "final-state_part_in_r²SCAN_eV": -1.71}], "in_r²SCAN": {"bader_charge_without_and_with_the_hole_e": [0.02, -1.1], "species'_gain_of_bader_electrons_with_the_hole": 0.35, "correction_for_the_hole's_images_already_included_eV": -0.16}}, {"line": "C 1s", "atom": "C7", "which_is": "C in C4H10AlO, bonded to 3 H and C", "atoms_like_it_with_itself": 1, "bond_lengths_ang": {"H": [1.09, 1.09, 1.11], "C": [1.51]}, "height_over_the_clean_face's_outermost_heavy_atom_ang": 1.8, "binding_energy_eV": {"r²SCAN": 283.92, "RPBE": 283.99, "PBEsol": 283.92}, "shifts": [{"from": "free AlMe2(OiPr)'s C bonded to 3 H and C", "eV": {"r²SCAN": -0.67, "RPBE": -0.8, "PBEsol": -0.67}, "initial-state_part_in_r²SCAN_eV": 1.7, "final-state_part_in_r²SCAN_eV": -2.37}], "in_r²SCAN": {"bader_charge_without_and_with_the_hole_e": [-0.01, -1.1], "species'_gain_of_bader_electrons_with_the_hole": 0.38, "correction_for_the_hole's_images_already_included_eV": -0.07}}, {"line": "O 1s", "atom": "O8", "which_is": "surface O bonded to Ir, and to C and Al of the species", "atoms_like_it_with_itself": 1, "bond_lengths_ang": {"Ir": [2.14], "species C": [1.42], "species Al": [1.81]}, "height_over_the_clean_face's_outermost_heavy_atom_ang": 0.9, "binding_energy_eV": {"r²SCAN": 531.1, "RPBE": 531.14, "PBEsol": 531.27}, "in_r²SCAN": {"bader_charge_without_and_with_the_hole_e": [-1.26, -0.78], "correction_for_the_hole's_images_already_included_eV": -0.03}}, {"line": "Ir 4f7/2", "atom": "Ir9", "which_is": "surface Ir bonded to 9 Ir, and to O of the species", "atoms_like_it_with_itself": 1, "bond_lengths_ang": {"Ir": "2.67 to 2.80", "species O": [2.15]}, "height_over_the_clean_face's_outermost_heavy_atom_ang": -1.2, "binding_energy_eV": {"r²SCAN": 60.78, "RPBE": 60.77, "PBEsol": 60.78}, "shifts": [{"from": "the substrate's own line", "eV": {"r²SCAN": -0.02, "RPBE": -0.04, "PBEsol": -0.03}, "initial-state_part_in_r²SCAN_eV": -0.04, "final-state_part_in_r²SCAN_eV": 0.02}], "in_r²SCAN": {"bader_charge_without_and_with_the_hole_e": [0.17, 0.0], "correction_for_the_hole's_images_already_included_eV": 0.0}}, {"line": "Ir 4f7/2", "atom": "Ir10", "which_is": "surface Ir bonded to 9 Ir, and to Al of the species", "atoms_like_it_with_itself": 1, "bond_lengths_ang": {"Ir": "2.66 to 2.74", "species Al": [2.49]}, "height_over_the_clean_face's_outermost_heavy_atom_ang": -1.2, "binding_energy_eV": {"r²SCAN": 60.1, "RPBE": 60.12, "PBEsol": 60.12}, "shifts": [{"from": "the substrate's own line", "eV": {"r²SCAN": -0.71, "RPBE": -0.69, "PBEsol": -0.69}, "initial-state_part_in_r²SCAN_eV": -0.82, "final-state_part_in_r²SCAN_eV": 0.11}], "in_r²SCAN": {"bader_charge_without_and_with_the_hole_e": [-0.56, -0.67], "correction_for_the_hole's_images_already_included_eV": 0.0}}], "agreement_of_the_functionals": {"shifts_whose_sign_they_agree_on": 8, "shifts_whose_sign_they_disagree_on": 0, "other_shifts_within_0.1_eV_of_zero_in_one_or_more": 1, "their_mean_span": "0.12 eV, or 18% of the shifts' mean size"}, "clean_face's_top_atoms'_binding_energies_in_r²SCAN_eV": ["O bonded to 3 Ir, 0.0 Å deep: 530.22", "Ir bonded to O and 9 Ir, 1.2 Å deep: 60.71", "Ir bonded to 9 Ir, 1.3 Å deep: 60.08", "Ir bonded to 12 Ir, 3.4 Å deep: 60.88"], "structure": {"about": "In Å, with z along the outward normal. The atoms with lines are numbered, and the rest of the species and the slab's nearest atoms follow.", "cell_ang": [[10.844, 0.0, 0.0], [-5.422, 9.391, 0.0], [0.0, 0.0, 22.0]], "atoms": ["Al1 0.00 0.00 0.00", "O2 -1.66 -0.67 -0.09", "C3 -0.09 2.85 0.71", "C4 -2.56 -0.89 1.02", "C5 1.06 -0.47 1.57", "C6 -2.53 -2.35 1.41", "C7 -3.94 -0.35 0.75", "O8 -0.47 1.74 -0.10", "Ir9 -1.87 -0.62 -2.23", "Ir10 0.86 -0.58 -2.27", "H 2.01 0.07 1.55", "H 1.29 -1.54 1.57", "H 0.55 -0.23 2.51", "H 0.94 3.16 0.51", "H -0.19 2.55 1.76", "H -0.76 3.69 0.51", "H -3.11 -2.51 2.32", "H -1.51 -2.68 1.58", "H -2.97 -2.96 0.62", "H -2.13 -0.29 1.84", "H -3.92 0.70 0.47", "H -4.43 -0.93 -0.06", "H -4.58 -0.47 1.63", "Ir -0.48 1.81 -2.24", "Ir -4.54 -0.58 -2.30", "O 6.27 -3.71 -0.97", "Ir -0.47 0.19 -4.43", "Ir -3.17 -2.95 -2.26", "Ir -1.83 -2.15 -4.43", "Ir -3.17 0.19 -4.45", "Ir -0.50 -2.94 -2.25", "Ir 3.57 -0.64 -2.23", "Ir 2.27 -2.90 -2.23", "Ir 2.23 0.20 -4.49", "Ir 0.87 -2.15 -4.49", "Ir 2.23 1.78 -2.25", "Ir -3.22 1.79 -2.32", "Ir 0.89 4.10 -2.26", "Ir -1.84 4.10 -2.31", "O 3.61 0.97 -0.98", "Ir 4.89 -2.91 -2.23", "O 0.89 -3.72 -0.98", "Ir -5.87 1.79 -2.24"]}, "run_times": ["the ground state of a slab in VASP, in PBEsol and then RPBE and then r²SCAN (88 atoms): 3,692 s on 16 vCPUs (AMD EPYC).", "a core hole of a slab in VASP, in PBEsol and then RPBE and then r²SCAN, 10 runs (88 atoms): 1,737 to 4,715 s each on 16 vCPUs (AMD EPYC, Intel Xeon)."]}